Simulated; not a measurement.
{"material": "amorphous Hf₆₇Nb₃₃ oxide", "nominal_atomic_percent": {"Hf": 21.17, "Nb": 10.43, "O": 68.4}, "how_its_cells_were_made": "The learned potential PET-MAD-S 1.6 cooled 6 melts of about 99 atoms (starting temperature 4400 to 4500 K) at 96 to 98 K/ps, with its pressure corrected to DFT's, to 45% of their starting temperature, and then to 300 K in a few ps. VASP, in r²SCAN+rVV10 without spin, then relaxed each glass's atoms and volume at 0 K. Springs kept the hot anions from pairing. So fast a quench leaves more disorder than a real glass has, and the composition may really crystallise or unmix.", "cell": "Number 2 of 6. One cell's values scatter about the glass's.", "atoms_in_the_cell": {"Hf": 21, "Nb": 10, "O": 67}, "structure": {"method": "A learned potential's quench, last relaxed in r²SCAN+rVV10 by our DFT code.", "cubic_cell_side_angstrom": 10.713, "positions_angstrom": {"Hf": [[3.77, 6.43, 0.06], [7.34, 6.87, 6.28], [4.17, 4.15, 2.52], [4.45, 0.95, 10.7], [9.47, 4.89, 3.73], [5.21, 8.89, 7.96], [1.2, 1.49, 3.54], [8.7, 1.88, 4.65], [2.18, 4.44, 4.87], [8.58, 7.9, 9.28], [6.68, 4.13, 8.82], [9.09, 4.69, 0.42], [3.54, 4.19, 8.21], [2.37, 10.02, 5.52], [2.6, 7.13, 7.63], [10.65, 7.41, 5.43], [6.0, 3.78, 5.45], [10.17, 0.91, 0.22], [1.9, 9.32, 1.55], [1.13, 3.68, 1.13], [5.47, 9.5, 2.14]], "Nb": [[1.56, 10.55, 8.8], [7.03, 0.98, 8.87], [10.32, 5.4, 8.54], [9.36, 10.07, 6.7], [9.03, 9.68, 3.16], [6.09, 10.57, 5.41], [6.6, 2.25, 1.82], [0.6, 2.39, 7.25], [6.87, 6.75, 1.15], [4.22, 7.1, 4.75]], "O": [[6.08, 3.46, 3.14], [1.21, 1.5, 1.46], [8.85, 8.35, 6.21], [0.55, 5.62, 4.57], [2.49, 5.81, 9.12], [8.85, 6.46, 7.84], [2.43, 7.54, 1.07], [4.53, 2.44, 1.39], [8.33, 0.67, 10.13], [9.69, 9.48, 8.48], [6.81, 5.05, 7.03], [4.42, 7.37, 6.72], [0.15, 1.24, 9.0], [5.04, 3.37, 7.25], [7.56, 2.45, 7.97], [2.76, 0.95, 4.6], [4.34, 8.48, 3.57], [2.9, 5.24, 6.59], [2.12, 3.42, 3.01], [7.21, 5.8, 10.32], [7.95, 1.4, 2.79], [1.99, 2.98, 8.34], [10.05, 8.25, 3.6], [2.89, 4.65, 0.86], [5.48, 0.12, 3.73], [0.3, 9.48, 5.91], [6.63, 1.77, 5.49], [10.17, 0.49, 3.89], [4.41, 10.22, 6.4], [3.28, 5.86, 3.69], [1.67, 9.86, 3.41], [8.16, 5.71, 2.17], [7.4, 3.4, 0.64], [10.56, 4.95, 1.93], [2.26, 9.13, 7.78], [7.74, 8.23, 0.31], [10.42, 4.06, 7.17], [9.89, 2.78, 0.7], [9.74, 10.1, 1.5], [9.66, 1.32, 6.47], [0.57, 6.76, 7.34], [5.26, 7.91, 0.9], [8.03, 3.81, 4.75], [1.29, 2.75, 5.53], [5.22, 5.6, 1.52], [5.43, 10.44, 9.28], [0.95, 9.94, 10.53], [6.85, 7.84, 8.19], [2.94, 0.81, 9.41], [6.29, 8.63, 5.66], [4.89, 4.95, 9.49], [1.56, 0.63, 6.97], [4.02, 7.84, 9.17], [0.39, 4.49, 10.06], [5.69, 2.24, 9.65], [10.22, 2.99, 3.77], [2.3, 7.79, 5.43], [7.27, 10.47, 7.37], [5.83, 6.02, 4.86], [6.13, 0.42, 1.08], [9.81, 6.58, 10.16], [3.65, 10.2, 1.22], [8.76, 4.3, 9.16], [4.13, 3.73, 4.62], [8.89, 6.29, 5.07], [7.31, 8.85, 2.77], [8.14, 10.46, 4.93]]}}, "density": {"method": "The volume that VASP's r²SCAN+rVV10 gave after the learned potential's quench.", "known_error": "It was 4% from the measured density (root mean square) in 45 oxide glasses and dense films.", "g_per_cm3": 7.76}, "thermal_conductivity": {"method": "Calculated by the harmonic theory of Allen and Feldman, in r²SCAN+rVV10 without spin, by our plane-wave PAW DFT code. That relaxed the cell's atoms again at its volume, to 0.003 eV/Å, and found its force constants by perturbation theory, at 500 eV and Γ. They were interpolated to 4×4×4 wavevectors, with the long-ranged forces of the Born charges. A mode's diffusivity sums its couplings to the others by the heat flux, and we gave that sum's delta function a Gaussian's standard deviation of 1.1 meV, which is four spacings of the lower half of the modes. The modes have Bose–Einstein statistics, and the structure is frozen at every temperature. Anharmonicity, the long free paths of sound waves, any electrons' heat and a film's interfaces are left out.", "known_error": "It usually reads low, and it failed its check on films. For about 55 bulk oxide glasses at room temperature, it gave a median 0.8 of the measured value, and 0.65 to 1.1 for eight in ten. About a quarter of those were measured as diffusivities, which we multiplied by our own heat capacities. For 19 oxide and nitride films the median was 0.8 too, but that range was 0.5 to 1.6, and it predicted the changes between one laboratory's films no better than assuming none. In–Zn and In–Ga–Zn oxides read 0.45 to 0.75, and no oxide of Hf or Zr could be checked. Other temperatures are nearly unchecked, and the cold values can be much lower still, as Si₃N₄'s was at 100 K.", "cautions": ["Some of these results are doubtful; see the notes after them."], "at_300_k_w_per_m_k": 0.787, "along_x_y_and_z_at_300_k_w_per_m_k": [0.772, 0.823, 0.766], "by_temperature_w_per_m_k": {"100 K": 0.39, "150 K": 0.534, "200 K": 0.645, "250 K": 0.727, "300 K": 0.787, "400 K": 0.864, "500 K": 0.908, "600 K": 0.935}, "notes_on_the_results": {"cautions": ["In this cell, some interpolated modes away from Γ are imaginary, and are left out."]}}, "dielectric_response": {"method": "Perturbation theory in r²SCAN+rVV10 by our DFT code, on a shifted 2×2×2 mesh, with the ions' part from the harmonic modes at Γ. One soft mode can dominate that part in a cell.", "known_error": "These weren't themselves checked against measurements. In 356 oxide cells both constants were a median 2% above those of a method in VASP, whose static constant erred by about 25% against measured oxides. That one was 1.6 to 1.8 times too high for five of nine films with much La or Zr, and only 0.4 to 0.6 of the four highest measured constants, those of Nb₂O₅, SrTa₂O₆, LaLuO₃ and a bismuth borate.", "electronic_dielectric_constant": 4.6, "static_dielectric_constant": 20.8, "mean_born_charges_e": {"Hf": 5.21, "Nb": 5.8, "O": -2.5}}, "run_times": ["r²SCAN+rVV10 relaxation, perturbation theory with a field and Allen–Feldman sums in our DFT code (98 atoms): 731 s on 16 vCPUs (AMD EPYC)."]}